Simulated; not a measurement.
{"formula": "Zr5Au3", "space_group": "P6_3/mcm", "property": "Mössbauer parameters", "of": {"nucleus": "197Au"}, "method": {"name": "r²SCAN", "program": "dft", "known_error": "Those of linear gold(I) were 11 to 38% too small, and those of square-planar gold(III) up to 1.9 mm/s off, most of all where the measured one is near zero. These runs use the DFT code's usual PAW data, as the ground state did."}, "notes": ["The hyperfine field rests on the calculated magnetic order, leaves out its orbital and dipolar parts, which can be as large, and isn't given as a value. It has hardly been tested at this nucleus, and may be several times off.", "Spin–orbit coupling is left out, which can move the gradients at and beside Au. In our tests it moved some heavy elements' by next to nothing, and Bi's in Bi₂Se₃ by over half.", "The gradients are those of the magnetic state, whose order, uneven filling of the orbitals or slight distortion can give a site a gradient or an asymmetry that the structure's symmetry forbids.", "The line was fitted to shifts from −1.47 to +2.45 mm/s, so one outside that range may be further off."], "caution": "The crystal's structure or ground state is in some doubt; see the notes after the results.", "structure": {"cell": {"a": 8.481, "c": 5.348}, "sites": [["Zr", "4d", "1/3", "2/3", 0], ["Zr", "6g", 0.2439, 0, 0.25], ["Au", "6g", 0.6028, 0, 0.25]], "relaxed_in": "r²SCAN", "starting_structure": "a calculated one from the Alexandria database"}, "values": {"sites": {"Au": {"isomer_shift_mm_per_s": null, "quadrupole_splitting_mm_per_s": 2.31, "Vzz_1e21_V_per_m2": 21.5, "asymmetry": 0.28, "Vzz_axis": "along c", "contact_hyperfine_field_T": null}}}, "ground_state": {"method": "r²SCAN", "program": "dft", "energy_above_hull_meV_per_atom": 27, "magnetic_order": "ferromagnetic", "kind_of_order_is_decided_in_this_method": false}, "notes_on_the_results": {"notes": ["The parameters are for atoms at rest. Velocities are for the γ ray of 77.3 keV. The splitting has the sign of eQVzz, for the ground level's tabulated quadrupole moment Q of +547 mb (Stone, IAEA, INDC(NDS)-0833, 2021).", "At Au the isomer shift comes out as +5.85 mm/s.", "At Au the calculation gives a contact hyperfine field of −35.5 T, counted as positive along the crystal's net spin moment.", "By Löwdin's projections in the DFT code, Au's d orbitals hold 9.46 electrons, and dxy + dx²−y² − (dxz + dyz)/2 − dz² is −0.03, with z along the axis of Vzz. These counts move charge from anions to cations, so they compare only between sites with like neighbours, and to about 0.03 electron. A positive imbalance makes Vzz more positive, but uneven p orbitals, which aren't counted, often outweigh it.", "The isomer shift is against a source in Pt, from the density at the nucleus by a straight line that is fitted to the measured shifts of 12 sites. It misses those by nearly a fifth of their range, so the shift isn't given as a value.", "The remaining notes are on the crystal's structure and ground state.", "The magnetic order is undecided, since the lowest states are too close to rank with confidence. DFT often gives a metal weak moments that the real one lacks, so this one's may not be real."]}, "run_times": {"this_property": ["r²SCAN single point with electric field gradients (16 atoms, 768 k-points, spin-polarised): 3.1 min on 16 vCPUs (Intel Xeon).", "r²SCAN single point with electric field gradients on a coarser k-mesh as a check (16 atoms, 324 k-points, spin-polarised): 5.3 min on 4 vCPUs (Intel Xeon).", "r²SCAN single point (16 atoms, 324 k-points, spin-polarised): 49 s on 16 vCPUs (Intel Xeon).", "Together these used 84 vCPU-minutes."]}}